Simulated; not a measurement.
{"formula": "Ca2Fe3O8", "space_group": "P-1", "property": "band gap and magnetic moments under pressure", "method": {"name": "r²SCAN+U (U = 2.5 eV on Fe), from cells of slightly less and more volume with the shape and atoms relaxed, at 0 K", "program": "dft", "known_error": "In our tests of r²SCAN on nine mostly stiff crystals without moments, the gap's dE/d ln V was on average 1.0 eV from the measured one and its dE/dP 7 meV per GPa, though a soft crystal's error per GPa can be many times that, and those tests say nothing of a magnet's slopes."}, "notes": ["The remaining notes are on the crystal's structure and ground state.", "In our tests on oxides, the gap in r²SCAN with a U missed measured ones by 0.5 eV on average, and was about as often too wide as too narrow.", "r²SCAN+U can choose the wrong magnetic order, or give one to a crystal that really has none."], "values": {"gap_slope_with_pressure_meV_per_GPa": -16.0, "gap_slope_with_log_volume_eV": 1.74, "least_direct_gap_slope_with_log_volume_eV": 1.3, "log_moment_slope_with_log_volume": 0.23, "hydrostatic_bulk_modulus_GPa": 109}, "structure": {"cell": {"a": 4.946, "b": 6.237, "c": 6.28, "alpha": 118.71, "beta": 107.32, "gamma": 93.69}, "sites": [["Ca", "2i", 0.1603, 0.7292, 0.4462], ["Fe", "1a", 0, 0, 0], ["Fe", "2i", 0.4898, 0.288, 0.0242], ["O", "2i", 0.0971, 0.1014, 0.7905], ["O", "2i", 0.1312, 0.6707, 0.7983], ["O", "2i", 0.3872, 0.1674, 0.2171], ["O", "2i", 0.4591, 0.6433, 0.211]], "relaxed_in": "r²SCAN+U (U = 2.5 eV on Fe)", "starting_structure": "a calculated one from the Materials Project"}, "ground_state": {"method": "r²SCAN+U", "program": "dft", "energy_above_hull_meV_per_atom": 40, "band_gap_eV": 1.0, "magnetic_order": "antiferromagnetic"}, "notes_on_the_results": {"notes": ["With 2% less and more volume (steps of 0.02 in ln V), and the shape and atoms relaxed, in the same magnetic order, the pressure changes by +2.26 and −2.10 GPa, which is a bulk modulus of 109 GPa. Each 1% of volume changes a by 0.19%, b by 0.44% and c by 0.19%, and the angles too.", "The r²SCAN+U gap changes by −33 meV when squeezed and by +37 meV when stretched, so dE/d ln V is 1.74 eV and dE/dP is −16.0 meV per GPa.", "The least direct gap changes by −24 meV when squeezed and by +28 meV when stretched, so its dE/d ln V is 1.30 eV and its dE/dP is −12.0 meV per GPa.", "The integral of the spin density's size, which is 0.91 μB per atom, changes by −0.47% when squeezed and by +0.45% when stretched, so d ln m/d ln V is 0.23."]}, "run_times": {"this_property": ["r²SCAN+U relaxation in a fixed cell, 11 runs (26 atoms, 140 k-points, spin-polarised): from 34 s (1 step) to 98 s (6 steps) on 16 vCPUs (AMD EPYC), summing to 13 min.", "r²SCAN+U single point with band energies, 3 runs (26 atoms, 140 k-points, bands at 64 k-points, spin-polarised): 38 to 54 s each on 16 vCPUs (AMD EPYC), summing to 2.2 min.", "Together these used 4.2 vCPU-hours."]}}